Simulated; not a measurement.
{"formula": "BaCa2Si2", "space_group": "P2_1/m", "property": "Bader charges", "method": {"name": "r²SCAN, with Bader's analysis of the density", "program": "our DFT code", "known_error": "In our tests on over 100 crystals, our DFT code's and VASP's mean charges of an element differed by 0.01 e in the median, and by about 0.3 e at most, in perchlorates, where our DFT code's match a calculation with all the electrons."}, "notes": ["Sites are numbered by element in the order of the structure's list, and are given only where an element's atoms differ by 0.05 e or more.", "A Bader charge is not an oxidation state: in a salt it's usually smaller, and in an alloy it also counts how the atoms share the space.", "Our own script averages the atoms' charges, and gives any maximum of the density on a bond between two like atoms of a non-metal or metalloid to those atoms.", "Electrons between the atoms, as in an electride, count as an atom's unless the density has a maximum there."], "structure": {"cell": {"a": 5.346, "b": 4.579, "c": 12.398, "beta": 96.43}, "sites": [["Ba", "2e", 0.1802, 0.25, 0.2446], ["Ca", "2e", 0.3455, 0.25, 0.8844], ["Ca", "2e", 0.7514, 0.25, 0.5061], ["Si", "2e", 0.2872, 0.25, 0.6442], ["Si", "2e", 0.8769, 0.25, 0.9865]], "relaxed_in": "r²SCAN", "starting_structure": "a calculated one from the Alexandria database"}, "values": {"mean_charges_e": {"Ba": 1.17, "Ca": 1.3, "Si": -1.89}, "charges_of_unlike_sites_e": {"Si1": -2.38, "Si2": -1.4}, "mean_basin_volumes_Å3": {"Ba": 31.9, "Ca": 16.1, "Si": 43.3}}, "ground_state": {"method": "r²SCAN", "program": "our DFT code", "energy_above_hull_meV_per_atom": 99, "magnetic_order": "none"}, "run_times": {"this_property": ["Our DFT code, r²SCAN single point with Bader charges (10 atoms, 294 k-points): 11 s on 16 vCPUs (Intel Xeon)."]}}